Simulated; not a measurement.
{"property": "core-level binding energies and their shifts (XPS)", "surface": "bare bixbyite Y₂O₃(111)", "species": "EtSH (ethanethiol), after a reaction on the surface. It is split into C2H5S (bonded to the surface's Y) and H (bonded to the surface's O). Within the adsorbate 1 S–H bond opened.", "structure_from": "r²SCAN+rVV10 in our DFT code relaxed it, after a search with a learned potential. That search was for the whole adsorbate and met this product on the way, so other products may lie lower, and the barrier to it wasn't calculated. In that functional it lies at -2.73 eV from the clean slab and the free adsorbate.", "series": ["Core levels of the products of the adsorption of ethyl compounds, EtX, on bare bixbyite Y₂O₃(111), changing the head group X", "Core levels of the products of the adsorption of EtSH on bare oxides, changing the oxide", "Core levels of the products of the adsorption of EtSH on bixbyite Y₂O₃(111), changing how the surface is ended"], "slab": "The slab was cut from the bulk crystal, with 3 trilayers, of which the lowest is held. Its back is bare and relaxed. Here its cell has 72 O, 48 Y, 2 C, S and 6 H in all, on 1.94 nm², which makes 0.52 of the added species per nm².", "definition": "A binding energy is the energy that takes one electron out of that atom's core shell, with the other electrons relaxed and the nuclei held, as in the main line of an X-ray photoelectron spectrum (XPS). It counts from the clean face's vacuum level, with the substrate's own lines held where they are on the clean face, as spectra are aligned in practice. A measured spectrum counts from the sample's Fermi level, and so lies several eV lower, so it's the distances between the lines here, the substrate's included, that compare with one. A shift is this line less the other, so that a positive one is a higher binding energy. Its initial-state part is the change in the depth of the shell's Kohn–Sham level without a hole, and its final-state part is the rest, which is negative where the hole is better screened. Satellites, multiplets and vibrations are left out.", "method": "Plane-wave PAW DFT in VASP 6.6.1, in r²SCAN, HSE06 and PBEsol, all on that one structure, with a cutoff of 450 eV, real-space projectors, Gaussian smearing of 0.05 eV, the Γ point, and the Coulomb kernel cut off across the vacuum. The PAW files are O, Y_sv, C, S_GW and H. Each energy is the difference of two self-consistent total energies, with and without the hole (ΔSCF). The hole is spherical and has no spin, and the rest of the core is frozen. The runs have no spin. The electron leaves the slab. Our own classical correction turns the thin slab, with a hole in every cell, into a thick solid with one hole. It treats the hole as a charge in a layered dielectric (after Komsa and Pasquarello, Phys. Rev. Lett. 110, 095505, 2013), whose permittivity is the slab's own answer to a field in r²SCAN. With a hole the bands' fillings are held, with few or no empty bands, so VASP's warnings of too few bands and of their order are expected. The energy is minimised until a step gains under 3 meV, or for at most 16 steps (twice, if those still gain over 30), in PBEsol from the ground state's orbitals, and then in each other functional from the last one's. That aims at the state which grows out of the ground state, though where the hole pulls an empty level down, electrons can drift into it. Charges are Bader's, from critic2, and count the hole's own. They're only a rough guide to a shift, since a hole makes its atom's basin swell, and the border between two atoms of one element moves easily. So a species' gain of Bader electrons overstates what the hole draws from the slab, most of all where its atom is bonded to the surface. A bond here is a distance within about 0.4 Å of the sum of two covalent radii.", "scale": "The calculation gives only differences, so each functional is made to match one measured line of each element, which no shift depends on: S 2p3/2 at 170.2 eV in H2S gas (as given by Jolly, 1980); C 1s at 290.84 eV in CH4 gas (as given by Wang and Chong, 2025); Y 3d5/2 at 155.8 eV from the Fermi level in yttrium (as given by the X-Ray Data Booklet), with HSE06 made to match r²SCAN on YCp3 gas instead; O 1s at 539.9 eV in H2O gas (as given by Ozaki et al., 2016). ", "known_errors": "Our lab check was on OH, water and small molecules on oxides, half of them on TiO₂. r²SCAN missed 14 measured shifts between two lines of one element in one sample by 0.30 eV on average, or 11% of their mean size (HSE06 by 0.31 eV and PBEsol by 0.29 eV), and by 1.1 at most, and had the right sign in 14 of the 14 of 0.2 eV or more. It missed 4 distances between lines of unlike elements by 0.34 eV on average, or 0.16% (HSE06 by 0.26 eV and PBEsol by 0.53 eV), and by 0.5 at most. That met our own marks. It had no case like this one, with such a species on this sort of substrate, so these values' errors may be larger. A transition metal's own line in a compound is less sure: r²SCAN missed 6 measured shifts of Ti, Cr, Fe and Co between gases by 0.45 eV on average, or 18% (HSE06 by 0.30 eV). The scale of Y is set in a metallic crystal, and carries over to other materials less well. On such scales r²SCAN's binding energies of gases were off from measurements by -0.1 to +0.1 eV for Sn, -1.2 to -0.3 eV for Ti, -1.1 to -0.3 eV for Cr, +0.3 to +0.4 eV for Fe and +0.2 to +0.9 eV for Co (at most 0.3%), and no other element was tested. A distance between such a line and another element's has that error too, and shifts between like compounds should be surer. On the molecules by which we chose the PAW files, r²SCAN's shifts differed on average from those of all-electron PySCF, whose whole core relaxes, by 0.29 eV for S (6%; 6 molecules; 0.05 eV in the final-state part alone), 0.05 eV for C (1%; 10 molecules; 0.03 eV in the final-state part alone), 0.01 eV for Y (1%; 3 molecules; 0.03 eV in the final-state part alone) and 0.03 eV for O (2%; 8 molecules; 0.05 eV in the final-state part alone). In tests on a few insulators and semiconductors, a line moved by 0.03 eV on average and 0.16 at most with the holes twice as far apart, at the same coverage (21 holes, in PBEsol); by 0.03 eV on average and 0.10 at most with a thicker slab (9 holes, in PBEsol); by 0.01 eV on average and 0.08 at most with a finer k-mesh (15 holes, in PBEsol); by 0.03 eV on average and 0.13 at most with a cutoff of 600 eV and exact projectors (9 holes, in r²SCAN). Between our thin slabs of one compound, the distance of the substrate's own lines from each other varies by up to about 0.4 eV (0.7 in SrTiO₃). No shift of a surface species from a free molecule was checked against measurements, and such a one also has the error of the face's vacuum level. The lines are for this coverage, and include the field of the species in the other cells. In three PBEsol tests outside metals, a quarter of the coverage moved a line by 0.14 to 0.37 eV, or 14 to 27% of the species' change to the vacuum level. A line also depends on its structure: bonds 0.02 Å shorter moved one molecule's Hf 4f by 0.22 eV.", "substrate": {"about": "Its own lines are of a hole on one atom near the clean slab's middle, which is only 4 Å under its outermost atoms, moved by their initial-state shifts to the mean of that element's atoms there.", "binding_energy_eV": {"Y 3d5/2": {"r²SCAN": 160.76, "HSE06": 160.86, "PBEsol": 160.67}, "O 1s": {"r²SCAN": 533.81, "HSE06": 533.75, "PBEsol": 534.05}}, "standard_deviation_of_those_atoms'_levels_in_r²SCAN_eV": {"Y": 0.09, "O": 0.18}, "electronic_permittivity_in_the_slab's_middle_in_r²SCAN": 3.9, "change_of_the_vacuum_level_from_the_clean_face's_in_r²SCAN_eV": -0.22}, "lines": [{"line": "S 2p3/2", "atom": "S1", "which_is": "S in C2H5S, bonded to C, and to 3 Y of the surface", "atoms_like_it_with_itself": 1, "bond_lengths_ang": {"C": [1.83], "surface Y": [2.9, 2.92, 3.04]}, "height_over_the_clean_face's_outermost_heavy_atom_ang": 0.9, "binding_energy_eV": {"r²SCAN": 166.3, "HSE06": 166.32, "PBEsol": 166.42}, "shifts": [{"from": "free EtSH's S bonded to H and C", "eV": {"r²SCAN": -2.87, "HSE06": -2.87, "PBEsol": -2.79}, "initial-state_part_in_r²SCAN_eV": -0.9, "final-state_part_in_r²SCAN_eV": -1.97}], "in_r²SCAN": {"bader_charge_without_and_with_the_hole_e": [-0.8, -0.42], "species'_gain_of_bader_electrons_with_the_hole": 0.23, "correction_for_the_hole's_images_already_included_eV": 1.84}}, {"line": "C 1s", "atom": "C2", "which_is": "C in C2H5S, bonded to 2 H, C and S", "atoms_like_it_with_itself": 1, "bond_lengths_ang": {"H": [1.09, 1.09], "C": [1.52], "S": [1.83]}, "height_over_the_clean_face's_outermost_heavy_atom_ang": 2.7, "binding_energy_eV": {"r²SCAN": 290.18, "HSE06": 290.22, "PBEsol": 290.18}, "shifts": [{"from": "free EtSH's C bonded to 2 H, C and S", "eV": {"r²SCAN": -1.36, "HSE06": -1.33, "PBEsol": -1.4}, "initial-state_part_in_r²SCAN_eV": -0.06, "final-state_part_in_r²SCAN_eV": -1.3}], "in_r²SCAN": {"bader_charge_without_and_with_the_hole_e": [-0.02, -1.06], "species'_gain_of_bader_electrons_with_the_hole": 0.18, "correction_for_the_hole's_images_already_included_eV": 1.98}}, {"line": "C 1s", "atom": "C3", "which_is": "C in C2H5S, bonded to 3 H and C", "atoms_like_it_with_itself": 1, "bond_lengths_ang": {"H": [1.09, 1.09, 1.09], "C": [1.52]}, "height_over_the_clean_face's_outermost_heavy_atom_ang": 2.9, "binding_energy_eV": {"r²SCAN": 289.78, "HSE06": 289.8, "PBEsol": 289.75}, "shifts": [{"from": "free EtSH's C bonded to 3 H and C", "eV": {"r²SCAN": -1.13, "HSE06": -1.11, "PBEsol": -1.16}, "initial-state_part_in_r²SCAN_eV": -0.05, "final-state_part_in_r²SCAN_eV": -1.08}], "in_r²SCAN": {"bader_charge_without_and_with_the_hole_e": [0.02, -1.11], "species'_gain_of_bader_electrons_with_the_hole": 0.12, "correction_for_the_hole's_images_already_included_eV": 2.04}}, {"line": "Y 3d5/2", "atom": "Y4", "which_is": "surface Y bonded to 5 O, and to S of the species", "atoms_like_it_with_itself": 3, "bond_lengths_ang": {"O": [2.18, 2.26, 2.29, 2.32, 2.37], "species S": [2.92]}, "height_over_the_clean_face's_outermost_heavy_atom_ang": -0.9, "binding_energy_eV": {"r²SCAN": 160.9, "HSE06": 161.01, "PBEsol": 160.8}, "shifts": [{"from": "the substrate's own line", "eV": {"r²SCAN": 0.15, "HSE06": 0.15, "PBEsol": 0.13}, "initial-state_part_in_r²SCAN_eV": 0.13, "final-state_part_in_r²SCAN_eV": 0.02}], "in_r²SCAN": {"bader_charge_without_and_with_the_hole_e": [2.19, 2.48], "range_of_the_like_atoms'_initial-state_shifts_from_this_one_eV": [-0.03, 0.21], "correction_for_the_hole's_images_already_included_eV": 1.65}}, {"line": "O 1s", "atom": "O5", "which_is": "surface O bonded to H and 3 Y", "atoms_like_it_with_itself": 1, "bond_lengths_ang": {"H": [0.96], "Y": [2.38, 2.39, 2.43]}, "height_over_the_clean_face's_outermost_heavy_atom_ang": 0.2, "binding_energy_eV": {"r²SCAN": 536.43, "HSE06": 536.39, "PBEsol": 536.46}, "shifts": [{"from": "the substrate's own line", "eV": {"r²SCAN": 2.62, "HSE06": 2.64, "PBEsol": 2.42}, "initial-state_part_in_r²SCAN_eV": 1.27, "final-state_part_in_r²SCAN_eV": 1.35}], "in_r²SCAN": {"bader_charge_without_and_with_the_hole_e": [-1.43, -0.86], "correction_for_the_hole's_images_already_included_eV": 1.73}}], "agreement_of_the_functionals": {"shifts_whose_sign_they_agree_on": 5, "shifts_whose_sign_they_disagree_on": 0, "their_mean_span": "0.09 eV, or 5% of the shifts' mean size"}, "clean_face's_top_atoms'_binding_energies_in_r²SCAN_eV": ["O bonded to 3 Y, 0.3 Å deep: 533.09", "Y bonded to 6 O, 1.0 Å deep: 160.40", "Y bonded to 5 O, 0.8 Å deep: 160.79", "O bonded to 4 Y, 1.6 Å deep: 533.54"], "structure": {"about": "In Å, with z along the outward normal. The atoms with lines are numbered, and the rest of the species and the slab's nearest atoms follow.", "cell_ang": [[14.966, 0.0, 0.0], [-7.483, 12.961, 0.0], [0.0, 0.0, 23.0]], "atoms": ["S1 0.00 0.00 0.00", "C2 0.11 0.42 1.78", "C3 0.09 1.92 2.01", "Y4 -1.98 1.14 -1.83", "O5 3.75 0.07 -0.69", "H 0.15 2.14 3.08", "H 0.92 2.41 1.51", "H -0.84 2.35 1.62", "H 1.03 -0.02 2.17", "H -0.73 -0.07 2.28", "H 3.79 -0.09 0.26", "O -3.93 0.29 -1.37", "O -2.15 3.34 -1.35", "O -2.29 1.19 -4.09", "O 0.05 1.93 -2.63", "O -1.70 -1.14 -2.40", "Y 5.57 1.18 -1.76", "Y 3.64 -1.91 -2.04", "Y 1.93 1.32 -1.71", "O 3.72 1.99 -2.90", "O 1.75 -0.70 -2.70", "O 5.53 -0.84 -2.97", "Y 0.22 -2.24 -2.04", "O 1.90 3.47 -1.19", "Y -3.83 -1.75 -2.18", "Y -0.36 2.30 -4.74", "Y -0.11 4.14 -1.73", "O 7.29 0.08 -0.92", "Y -1.67 -0.91 -4.71", "O 5.29 -3.14 -1.22"]}, "run_times": ["the ground state of a slab in VASP, in PBEsol and then r²SCAN and then HSE06, with its answer to a field (129 atoms): 3,520 s on 16 vCPUs (Intel Xeon).", "a core hole of a slab in VASP, in PBEsol and then r²SCAN and then HSE06, 5 runs (129 atoms): 2,373 to 3,997 s each on 16 vCPUs (AMD EPYC, Intel Xeon)."]}